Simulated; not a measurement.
{"formula": "Sr2GdO4", "space_group": "Pbam", "property": "surface energy and work function", "of": {"face": "(1 0 1)", "termination": "O, with O at 0.26 Å and Sr at 0.50 Å beneath it as cut"}, "method": {"name": "r²SCAN on a slab", "program": "dft", "known_error": "In our r²SCAN tests on four faces of Fe and Ni, work functions were 0.25 to 1.0 eV too low, and Fe's mean surface energy matched measurement; other magnets' are untested."}, "notes": ["The slab was started in the crystal's magnetic order, and no other was tried at the face.", "The surface stress is rough: in our test on one face of a metal, it went from 0.8 to 1.9 N/m with the mesh and the thickness.", "The moments are sizes, for each element's outermost atoms, however deep those lie. Each is within a sphere whose radius is about 0.4 of its atom's shortest bond, so a change in that bond at the face changes the value by that alone.", "The cut parts a slightly buckled plane of atoms, and a face that ends in the whole plane can have very different values.", "The cut breaks 16.6 Sr–O (2.48 to 2.60 Å) and 5.5 Gd–O (2.34 Å) bonds per nm², for the two new faces together.", "The slab is bare and stoichiometric. A learned potential (PET-OMat, with Tb for Gd) chose its cut and starting positions, from which r²SCAN relaxed it. A reconstruction may have been missed, and no other thickness was tried.", "The remaining notes are on the crystal's structure and ground state.", "Without a U, r²SCAN can turn an insulating oxide or halide with moments into a metal.", "r²SCAN can give a metal moments that are too large, or that the real one lacks, and can choose the wrong order."], "caution": "Some of these results are doubtful; see the notes after them.", "structure": {"cell": {"a": 6.186, "b": 10.09, "c": 3.607}, "sites": [["Sr", "4g", 0.0685, 0.3221, 0], ["Gd", "2b", 0, 0, 0.5], ["O", "4g", 0.2278, 0.0477, 0], ["O", "4h", 0.1432, 0.8018, 0.5]], "relaxed_in": "r²SCAN", "starting_structure": "a guess, made by putting other elements into another crystal's structure, and relaxing or resizing it with learned potentials", "slab": {"atoms": 56, "thickness_A": 12.5, "surface_cell": {"a": 7.16, "b": 10.09, "gamma": 90.0}}}, "values": {"surface_energy_J_per_m2": 0.9, "work_function_eV": 3.82, "tensile_surface_stress_averaged_over_directions_N_per_m": -0.2, "outer_atoms_move_out_from_slab_middle_A": {"O": -0.53}, "moment_within_spheres_of_topmost_atoms_μB": {"O": 0.1, "Gd": 6.7}, "their_moment_within_spheres_in_the_crystal_μB": {"O": 0.14, "Gd": 6.69}}, "ground_state": {"method": "r²SCAN", "program": "dft", "energy_above_hull_meV_per_atom": 80, "magnetic_order": "ferromagnetic"}, "notes_on_the_results": {"notes": ["Relaxing forms new O–O bonds of 1.44 Å.", "It moves O atoms by up to 2.0 Å, so the values are of a face that has rearranged, and may no longer end as it was cut.", "Another cut of this face gives 0.91 J/m²."]}, "run_times": {"this_property": ["The learned potential PET-OMat, first guess at the structure, which DFT may not use (14 atoms): 9 s on 4 vCPUs (AMD EPYC).", "The learned potential PET-OMat, screening and relaxations of candidate slabs, 3 runs (at most 96 atoms): from 49 s (1 face) to 4.3 min (14 faces) on 16 vCPUs, summing to 6.3 min.", "r²SCAN relaxation in a fixed cell, 5 runs (spin-polarised, cell with vacuum): from 1.8 min (28 atoms, 60 k-points, 5 steps) to 8.6 min (56 atoms, 24 k-points, 8 steps) on 16 vCPUs (Intel Xeon), summing to 23 min.", "r²SCAN single point, 8 runs (spin-polarised): from 49 s (14 atoms, 990 k-points) to 7.2 min (56 atoms, 48 k-points, cell with vacuum) on 16 vCPUs (Intel Xeon), summing to 27 min.", "Together these used 15 vCPU-hours.", "These runs were for 5 cuts of its faces together."]}}